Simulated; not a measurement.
{"property": "capture of carriers at a defect's level", "host": "4H-SiC", "formula": "SiC", "space_group": "P6_3mc", "defect": "Cl on a site of C next to P on a site of Si", "symbol": "Cl_C–P_Si", "level": "(+3/+2)", "lies_on": "the hexagonal site of Si and the quasi-cubic site of C", "series": ["Capture at the levels of Cl_C–P_Si in 4H-SiC", "Capture at the (+3/+2) level of Cl_C in 4H-SiC, alone and with a neighbouring defect", "Capture at the (+3/+2) level of P_Si in 4H-SiC, alone and with a neighbouring defect"], "method": "Every value is calculated by DFT, and not measured, in our plane-wave PAW DFT code. Each is under its method's name: the screened hybrid HSE06; DD-r²SCAN, which is r²SCAN with a share of 1/ε∞ = 0.151 of unscreened exact exchange; the middle-range hybrid HISS; or plain r²SCAN, whose gap is too narrow. The cell has 160 sites, on r²SCAN's lattice, with a shifted 2×2×2 k-mesh and smooth cutoffs centred on 390 eV (HSE06, DD-r²SCAN, HISS and r²SCAN). Each charge's start came from a search of many sites, shapes and spins in r²SCAN and HSE06, on an earlier build. HSE06 relaxed those starts. To find two states that a downhill path joins, one charge's structure is then given the other charge and relaxed. Each method relaxed both states at those spins, and followed each along the line through the minima, with closed shells kept unpolarised. Lower electronic states were searched for at both minima's structures, and not at the other points. The points take a looser SCF tolerance than the default, which moved a test's energy by under 0.2 meV. Where the carrier leaves its orbital on the defect, the difference of the two curves is extended as a straight line. Levels have Kumagai and Oba's correction (Phys. Rev. B 89, 195205), and count from that method's own band edges. The ions beyond the cell are added, as a second vibration that a point charge displaces, to the relaxation energies, Huang–Rhys factors, light, barriers and cross-sections. Cross-sections follow Alkauskas, Yan and Van de Walle (Phys. Rev. B 90, 075202), on each method's anharmonic curves. All take HSE06's electron–phonon coupling with the bands within 26 meV of the edge, uncorrected for the cell's charge, and a point charge's Sommerfeld factor at HSE06's harmonic mean mass. That analysis is by our own code. There is no spin–orbit coupling, dispersion term, vibrational entropy or narrowing of the gap by vibrations.", "lab_check": {"result": "This kind missed most of the marks that were set before it was compared with measurements. Only its levels passed. The figures are HSE06's, mostly for Si, Ge and GaN, and no gate oxide or silicon nitride was checked.", "levels": "Passed in HSE06 and DD-r²SCAN, and missed in the other two. 55 of 57 were found, and missed by 0.13 eV on average (10% of the gap), and by up to 0.67. DD-r²SCAN's missed by 0.13, HISS's by 0.18 and r²SCAN's by 0.28. Differences within a host missed by 0.14 eV, which is 90% of their mean size, though those over 0.2 eV had the right sign in 93% of pairs. The only three in oxides (Ga₂O₃ and ZnO) were all about 0.4 eV too shallow (34 to 71% of their depth). HSE06's gaps of GaN and AlN are 8% too narrow, and the other hybrids' 5 to 16% too wide. Oxides' gaps may be further off.", "relaxation_energies": "Missed. 20 were too large by 0.17 eV on average (53% of the measured mean), as an offset and not a factor, and the other hybrids' were larger still. In GaN about 0.07 eV of that comes from how the measured ones are defined. Changes within a host were good to 28%, and those over 0.1 eV had the right sign in 96% of pairs. Ten phonon energies were 37% too low, largely as they leave out the ions beyond the cell.", "light": "Missed. All 16 energies were too low, by 0.45 eV on average (17%; DD-r²SCAN's missed by 12% and HISS's by 11%) and by up to 1.3 in ZnO, though changes over 0.2 eV within a host all had the right sign. Ten widths in GaN were within 11% on average, but their order was unreliable.", "cross_sections": "Missed badly. 30 of 44 got a value. The 16 that release under three times their relaxation energy were off by a median factor of 10, and by up to 10⁵. The other 14 were off by a median factor of about 6,000, and by up to 10¹⁰ or more, nearly all too low, as were all 7 at attractive centres.", "barriers": "Missed. The cross-sections' own had a value for only 11, which missed by 0.02 eV on average, or as much as their size. Of the 16 classical barriers on the curves, 8 were under 0.1 eV, and the rest were 0.12 to 2.3 eV. So a high barrier or a small cross-section here doesn't show that the real capture is slow."}, "known_error": "A random sample, of 69 levels of 25 defects, was repeated in HSE06 in a cell about twice as large, at one k-point. In gaps over 2 eV the levels moved by 0.3% of the gap on average, the relaxation energies by 1.5% of their mean and the barriers by 5% of theirs. In narrower gaps those were 1.3%, 7% and 27%, the last mostly in a few cases. Cross-sections typically moved under twofold, but at worst by over 10⁵ (in Ge). By the later, fuller set of those repeats, about one in nine distances between the minima, and one in seven Huang–Rhys factors, moved by 10% or more. Searching 26 crossings in all coordinates changed their barriers by about 20% of their mean, and lowered 5 by over 0.1 eV. In a small cell, VASP's HSE06 repeated 172 sums of the two relaxation energies to 0.3% of their mean in the wider gaps, and to 0.5% in the narrower. In one more it ended in another electronic state, and was 55% higher. A barrier that rests on an extended curve is rough. Searching 61 defects again, with three times the random moves, found a lower state at 7 of their 183 stable charges (4%).", "definitions": "Q is the mass-weighted distance along the straight line from the higher charge's minimum (x = 0) to the lower's (x = 1). A charge's relaxation energy is its energy at the other's structure above its own minimum. Its phonon energy is from the cell's curvature along Q about that minimum, and its Huang–Rhys factor counts the phonons in its relaxation. A barrier on the curves is the least classical energy at which the two states meet, with the carrier at its band's edge. Tunnelling or a crossing off the line can make a real activation energy far lower, and a repulsive centre's field adds to it. Marcus's is (released − λ)²/4λ, for the mean relaxation energy λ, where the two are within twofold. A capture is inverted if it releases more than the final charge's relaxation energy. Light's energies are vertical ones, between the level and that band's edge. They're given where they lie in the gap and both charges keep the carrier on the defect, and don't show that it glows. A width is at half height, for a Gaussian. It takes one vibration along the line for all those in the cell, and so is narrower than they would give wherever soft and stiff ones both take part. A cross-section is for direct capture by many phonons alone, into one final structure, and is the coefficient over √(3kT/m), with the density-of-states mass. It leaves out capture through excited or hydrogen-like states, other vibrations, Auger capture and light, so a real one can be far larger. The carrier is taken to be in its band, though many oxides trap holes by themselves. A host's atom between the sites, with an empty site beside it, has sometimes just swung aside by about 1 Å, with its bonds whole. A small v is a vacancy.", "notes_with_values_in_HSE06_unless_they_name_another_method": ["Some of these results are doubtful; see the notes after them."], "band_gap_eV": {"HSE06": 3.14, "DD-r²SCAN": 3.5, "HISS": 3.68, "r²SCAN": 2.61}, "level_above_valence_band_eV": {"HSE06": 0.79, "DD-r²SCAN": 0.98, "HISS": 1.12, "r²SCAN": 0.45}, "distance_between_the_minima_u½Å": {"HSE06": 1.24, "DD-r²SCAN": 1.26, "HISS": 1.23, "r²SCAN": 1.26}, "longest_move_of_an_atom_Å": {"HSE06": 0.19, "DD-r²SCAN": 0.19, "HISS": 0.19, "r²SCAN": 0.19}, "part_of_each_relaxation_energy_from_ions_beyond_the_cell_eV": 0.09, "states": [{"charge": 3, "net_spin_μB": 1, "structure_in_HSE06": "One Cl lies on a 4-fold site of C, with 3 Si at 2.24 to 2.30 Å and 1 P at 2.59 Å. One P lies 0.66 Å from a 4-fold site of Si, with 3 C at 1.77 Å and 1 Si at 2.61 Å. Those two atoms are 2.59 Å apart.", "relaxation_energy_eV": {"HSE06": 0.55, "DD-r²SCAN": 0.58, "HISS": 0.61, "r²SCAN": 0.53}, "phonon_energy_meV": {"HSE06": 45, "DD-r²SCAN": 46, "HISS": 49, "r²SCAN": 44}, "Huang_Rhys_factor": {"HSE06": 11.0, "DD-r²SCAN": 11.0, "HISS": 11.0, "r²SCAN": 11.0}}, {"charge": 2, "net_spin_μB": 0, "structure_in_HSE06": "One Cl lies on a 4-fold site of C, with 3 Si at 2.23 to 2.28 Å and 1 P at 2.74 Å. One P lies 0.85 Å from a 4-fold site of Si, with 3 C at 1.80 to 1.81 Å and 2 Si at 2.42 to 2.44 Å. Those two atoms are 2.74 Å apart.", "relaxation_energy_eV": {"HSE06": 0.5, "DD-r²SCAN": 0.53, "HISS": 0.56, "r²SCAN": 0.48}, "phonon_energy_meV": {"HSE06": 54, "DD-r²SCAN": 56, "HISS": 58, "r²SCAN": 53}, "Huang_Rhys_factor": {"HSE06": 8.3, "DD-r²SCAN": 8.6, "HISS": 8.8, "r²SCAN": 8.2}}], "electron_capture": {"reaction": "Cl_C–P_Si(+3) + e⁻ → Cl_C–P_Si(+2)", "centre": "attractive", "energy_released_eV": {"HSE06": 2.35, "DD-r²SCAN": 2.52, "HISS": 2.56, "r²SCAN": 2.15}, "barrier_rests_on_an_extended_curve_in": "DD-r²SCAN and HISS", "barrier_on_the_curves_eV": {"HSE06": "not found, as too few points count", "DD-r²SCAN": "over 2.5", "HISS": "over 2.5", "r²SCAN": "not found, as too few points count"}, "Marcus's_barrier_eV": {"HSE06": 1.59, "DD-r²SCAN": 1.75, "HISS": 1.66, "r²SCAN": 1.34}, "emitted_light_eV": {"HSE06": 1.85, "DD-r²SCAN": 1.99, "HISS": 2.0, "r²SCAN": 1.67}, "its_width_at_0_K_eV": {"HSE06": 0.37, "DD-r²SCAN": 0.38, "HISS": 0.4, "r²SCAN": 0.36}, "absorbed_light_that_frees_the_carrier_eV": {"HSE06": 2.89, "DD-r²SCAN": 3.1, "HISS": 3.17}, "doubts_on_the_cross_section": "An attractive centre often captures much faster through its hydrogen-like states.", "direct_multiphonon_cross_section_at_300_K_cm²": {"DD-r²SCAN": "under 1e-24", "HISS": "under 1e-24"}, "in_HSE06": {"coupling_eV_per_u½Å": 0.14, "coupling_taken_at": "Cl_C–P_Si(+2)", "Sommerfeld_factor_at_300_K": 28.0}}, "hole_capture": {"reaction": "Cl_C–P_Si(+2) + h⁺ → Cl_C–P_Si(+3)", "centre": "repulsive", "energy_released_eV": {"HSE06": 0.79, "DD-r²SCAN": 0.98, "HISS": 1.12, "r²SCAN": 0.45}, "barrier_on_the_curves_eV": {"HSE06": 0.03, "DD-r²SCAN": 0.08, "r²SCAN": 0.0}, "Marcus's_barrier_eV": {"HSE06": 0.04, "DD-r²SCAN": 0.08, "HISS": 0.12, "r²SCAN": 0.0}, "emitted_light_eV": {"HSE06": 0.25, "DD-r²SCAN": 0.4, "HISS": 0.51}, "absorbed_light_that_frees_the_carrier_eV": {"HSE06": 1.29, "DD-r²SCAN": 1.51, "HISS": 1.68, "r²SCAN": 0.93}, "doubts_on_the_cross_section": "A point charge overstates the repulsion of so heavy or weakly screened a carrier.", "direct_multiphonon_cross_section_at_300_K_cm²": {"HSE06": 7.2e-22, "DD-r²SCAN": 3e-22, "HISS": 1.5e-22, "r²SCAN": 1.1e-21}, "its_range_among_the_hybrids_in_decades": 0.7, "in_HSE06": {"coupling_eV_per_u½Å": 0.0033, "coupling_taken_at": "Cl_C–P_Si(+3)", "Sommerfeld_factor_at_300_K": 2.2e-05, "coefficient_at_300_K_cm³_per_s": 6.6e-15, "cross_section_cm²": {"150 K": 2.6e-23, "450 K": 3.5e-21}, "its_activation_energy_near_300_K_eV": 0.11}}, "agreement_between_methods": {"the_level_lies": {"in the gap's lower half": "HSE06, DD-r²SCAN, HISS and r²SCAN"}, "the_lower_barrier_on_the_curves_is": {"the hole's": "DD-r²SCAN and HISS"}, "the_electron's_capture_is": {"inverted": "HSE06, DD-r²SCAN, HISS and r²SCAN"}, "the_hole's_capture_is": {"inverted": "HSE06, DD-r²SCAN and HISS", "not inverted": "r²SCAN"}, "range_of_λ_among_the_hybrids_as_percent_of_its_mean": 11}, "atoms_in_HSE06": {"orbital_that_takes_the_carrier": "By Löwdin's projections at x = 0.5 and one k-point, which can make like atoms differ, it has 47% on P1 (mostly p), 5% on C3 (mostly p) and 5% on C2 (mostly p), and 4% on the half of the atoms that is furthest from the defect.", "bonds_and_near_distances_that_change_most_Å_from_+3_to_+2": ["Si4–P1 2.614 → 2.418", "Si5–P1 2.628 → 2.441", "Cl1–P1 2.594 → 2.741", "C3–P1 1.772 → 1.812", "C2–P1 1.772 → 1.811", "Si4–C4 1.866 → 1.904"], "columns": "atom | place at x = 0, in Å from the defect's middle | move to x = 1, in Å | moments at x = 0 and 1, in μB | Bader charges likewise", "nearest_atoms": ["Cl1 | 0.00 -1.22 -0.45 | 0.00 0.04 0.02 | 0.03 0.00 | -0.87 -0.89", "P1 | 0.00 1.22 0.45 | 0.00 0.18 0.06 | 0.39 0.00 | 1.99 1.46", "C1 | 0.00 0.64 2.12 | 0.00 -0.01 0.01 | 0.03 0.00 | -2.58 -2.60", "C2 | 1.54 1.50 -0.39 | 0.02 -0.01 -0.02 | 0.05 0.00 | -2.59 -2.61", "C3 | -1.53 1.50 -0.39 | -0.03 -0.02 -0.02 | 0.05 0.00 | -2.59 -2.61", "Si1 | 1.82 -2.25 0.34 | -0.01 0.01 -0.01 | 0.01 0.00 | 2.85 2.85", "Si2 | -1.82 -2.25 0.34 | 0.01 0.01 -0.01 | 0.01 0.00 | 2.85 2.85", "Si3 | 0.00 -1.20 -2.75 | 0.00 0.00 0.04 | 0.00 0.00 | 2.86 2.86", "Si4 | -1.54 3.32 0.25 | 0.04 -0.04 0.00 | 0.05 0.00 | 2.85 2.85", "Si5 | 1.55 3.33 0.25 | -0.04 -0.04 0.00 | 0.05 0.00 | 2.85 2.85", "C4 | -3.08 4.14 -0.40 | 0.01 0.00 0.01 | 0.02 0.00 | -2.86 -2.86"]}, "curves_in_HSE06": {"columns": "x | Q in u½Å | the cell's energy in eV above its own minimum, of Cl_C–P_Si(+3) | of Cl_C–P_Si(+2). Brackets mark a point that the curve leaves out, as one charge's electrons are changing their state there or before it, and a dash one that wasn't obtained.", "points": ["-2.79 | -3.46 | 2.645 | –", "-2.16 | -2.68 | 1.476 | (2.693)", "-1.37 | -1.70 | 0.573 | 1.614", "-0.58 | -0.73 | 0.114 | 0.862", "0.00 | 0.00 | 0.000 | 0.409", "0.25 | 0.31 | 0.025 | 0.249", "0.50 | 0.62 | 0.106 | 0.119", "0.75 | 0.93 | 0.248 | 0.032", "1.00 | 1.24 | 0.459 | 0.000", "1.53 | 1.90 | 1.151 | 0.173", "1.97 | 2.45 | 1.990 | 0.625", "2.42 | 3.01 | 3.091 | 1.416", "2.88 | 3.58 | (4.282) | 2.611"]}, "host_crystal": {"primitive_cell_Å": ["3.0779 0.0000 0.0000", "-1.5390 2.6655 0.0000", "0.0000 0.0000 10.0772"], "supercell_matrix": [[0, 4, 0], [2, -1, -1], [-5, -2, 0]], "nearest_image_Å": 12.3, "means_over_directions_in_r²SCAN": {"optical_permittivity": 6.64, "static_permittivity": 10.0, "mean_longitudinal_optical_phonon_meV": 121}, "masses_of_one_band_and_valley_in_HSE06": {"electron": {"density_of_states": 0.35, "harmonic_mean": 0.34}, "hole": {"density_of_states": 1.6, "harmonic_mean": 0.68}}}, "notes_on_the_results": {"notes_with_values_in_HSE06_unless_they_name_another_method": ["In the search for starts this pair at +3 lay above its separated parts at every Fermi level, so there it isn't bound, and would last only while they can't move."]}, "run_times": ["HSE06 relaxation and search for lower electronic states in our DFT code, 3 runs (160 atoms): 20 to 30 s each on one H100.", "HSE06 in our DFT code: both charges' relaxations, the points of both curves, and the searches for lower electronic states (160 atoms): 158 s on one H100.", "HSE06 relaxation of the perfect supercell, and band edges in the primitive cell, in our DFT code (160 atoms): 12 s on one H200.", "HSE06 electron–phonon couplings with the band edges in our DFT code (160 atoms): 109 s on one H100.", "DD-r²SCAN in our DFT code: both charges' relaxations, the points of both curves, and the searches for lower electronic states (160 atoms): 196 s on one H100.", "DD-r²SCAN relaxation of the perfect supercell, and band edges in the primitive cell, in our DFT code (160 atoms): 15 s on one H100.", "HISS in our DFT code: both charges' relaxations, the points of both curves, and the searches for lower electronic states (160 atoms): 210 s on one H100.", "HISS relaxation of the perfect supercell, and band edges in the primitive cell, in our DFT code (160 atoms): 33 s on one H200.", "r²SCAN in our DFT code: both charges' relaxations, the points of both curves, and the searches for lower electronic states (160 atoms): 723 s on 32 vCPUs (AMD EPYC 9755).", "r²SCAN relaxation of the perfect supercell, and band edges in the primitive cell, in our DFT code (160 atoms): 17 s on 32 vCPUs (AMD EPYC)."]}